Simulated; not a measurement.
{"formula": "Cu2MnSnTe2Se2", "space_group": "C2", "property": "lattice thermal conductivity", "of": {"temperature_K": 300}, "method": {"name": "the phonons' Boltzmann equation with three-phonon, four-phonon and isotope scattering but none by spins, and wave-like tunnelling between branches, on forces from r²SCAN+rVV10", "program": "The DFT code, phono3py 4.13 and FourPhonon 1.3, with our own scripts for the force constants", "known_error": "In our test of r²SCAN near 300 K on 44 crystals that are bonded in three dimensions, it lay typically 13% above single crystals' measured values and 50% above polycrystals', and one in ten was off by a factor of 2. None of those was a metal or a magnet, or held hydrogen."}, "notes": ["Te and Se are ordered here on sites with like surroundings, over which a real sample may mix them at random. The conductivity is the ordered model's. Scattering by disorder is left out, so the disordered alloy's may be several times lower, above all where it mixes unlike masses.", "The conductivity is a mean over directions, for the perfect lattice as it is at 0 K, whether or not that survives to this temperature.", "The force constants were fitted to the forces in 86 randomly displaced supercells, without the long-range forces of Born charges, for which the crystal's gap in r²SCAN+rVV10 is too narrow.", "The forces are those of the antiferromagnetic state that was calculated, at 0 K. Heat that the spins carry is left out, and so is their scattering of phonons. That scattering would lower the lattice's part, above all where the spins are disordered. In our test at 300 K, MnF₂, MnO and MnTe, and NiO and Fe₂O₃ with a U, came out at 0.7 to 1.4 times their measured conductivities, but Cr₂O₃ at 3.4 times.", "The strongest bonds set the cubic forces' share, which says little of a loosely held atom.", "The carriers' medians are weighted by the heat that each mode carries, and that of the free path needn't be the product of the other two. These medians follow whichever modes still carry the heat, so more scattering can raise them.", "Branches are counted from the lowest at each wavevector.", "The phonons' mesh has 1,210 wavevectors, and a listed mode's share of the heat is that of all its equivalent wavevectors together. The modes nearest Γ also stand for the longer waves that the mesh misses, so their shares, and those of the lowest frequencies, depend on the mesh. The four-phonon rates are sampled at random, so the lifetime and share of a mode that is scattered mostly that way can be far off.", "Tunnelling between branches is in the conductivity, and is left out of the shares of the heat and of the medians.", "The heat capacity and the diffusivity too are the vibrations' alone.", "Wavevectors q are in the reciprocal axes of the conventional cell.", "The values leave out spin–orbit coupling.", "The remaining notes are on the crystal's structure and ground state.", "r²SCAN+rVV10 can choose the wrong magnetic order, or give one to a crystal that really has none."], "caution": "The crystal's structure or ground state is in some doubt; see the notes after the results.", "values": {"conductivity_W_per_m_K": 4.7, "conductivity_by_axis_W_per_m_K": {"a": 4.5, "b": 4.7, "c": 4.9}, "principal_conductivities_W_per_m_K": [4.5, 4.7, 4.9], "isotopically_pure_conductivity_W_per_m_K": 4.7, "conductivity_in_100_nm_grains_W_per_m_K": 2.4, "conductivity_by_axis_within_one_100_nm_grain_W_per_m_K": {"a": 2.2, "b": 2.5, "c": 2.5}, "frequency_below_which_heat_is_carried_in_100_nm_grains_cm-1": {"50%": 41, "90%": 89}, "percent_of_heat_by_the_lowest_three_branches_in_100_nm_grains": 64, "lattice_thermal_diffusivity_mm2_per_s": 3.1, "isochoric_heat_capacity_MJ_per_m3_K": 1.53, "heat_carriers": {"median_free_path_nm": 98, "median_speed_km_per_s": 1.9, "median_lifetime_ps": 45, "percent_of_heat_capacity_that_carries_half_the_heat": 0.64}, "frequency_below_which_heat_is_carried_cm-1": {"50%": 29, "90%": 71}, "percent_of_heat_by_frequency_cm-1": {"0 to 10": 3, "10 to 20": 24, "20 to 30": 24, "30 to 40": 19, "40 to 50": 12, "50 to 60": 5, "60 to 70": 4, "70 to 80": 2, "80 to 90": 3, "90 to 100": 2, "over 100": 3}, "percent_of_heat_by_branch": {"1": 28, "2": 29, "3": 23, "4": 2, "5": 2, "6": 3, "7 to 24": 13}, "modes_that_carry_the_most_heat": [{"branch": 3, "at": "q = (1/5, 0, 0)", "equivalent_wavevectors": 2, "frequency_cm-1": 21, "speed_km_per_s": 3.6, "lifetime_ps": 160, "percent_of_heat": 2.8}, {"branch": 3, "at": "q = (1/5, 1/11, −1/11)", "equivalent_wavevectors": 4, "frequency_cm-1": 31, "speed_km_per_s": 3.8, "lifetime_ps": 74, "percent_of_heat": 2.4}, {"branch": 3, "at": "q = (0, 1/11, 1/11)", "equivalent_wavevectors": 4, "frequency_cm-1": 30, "speed_km_per_s": 3.8, "lifetime_ps": 66, "percent_of_heat": 2.2}, {"branch": 3, "at": "q = (1/5, 0, −1/11)", "equivalent_wavevectors": 2, "frequency_cm-1": 23, "speed_km_per_s": 3.7, "lifetime_ps": 110, "percent_of_heat": 2.1}, {"branch": 3, "at": "q = (0, 0, 1/11)", "equivalent_wavevectors": 2, "frequency_cm-1": 22, "speed_km_per_s": 3.7, "lifetime_ps": 110, "percent_of_heat": 2.0}, {"branch": 3, "at": "q = (0, 1/11, 0)", "equivalent_wavevectors": 2, "frequency_cm-1": 18, "speed_km_per_s": 3.5, "lifetime_ps": 130, "percent_of_heat": 2.0}, {"branch": 3, "at": "q = (1/5, 1/11, 0)", "equivalent_wavevectors": 4, "frequency_cm-1": 29, "speed_km_per_s": 3.6, "lifetime_ps": 62, "percent_of_heat": 1.8}, {"branch": 1, "at": "q = (0, 0, 1/11)", "equivalent_wavevectors": 2, "frequency_cm-1": 10, "speed_km_per_s": 2.0, "lifetime_ps": 340, "percent_of_heat": 1.8}], "heat_capacity_weighted_anharmonic_linewidth_percent_of_frequency": 2.2, "cubic_forces_at_classical_thermal_displacements_percent_of_harmonic": 23, "four_phonon_percent_of_heat_carrying_phonons_scattering": 16, "tunnelling_percent_of_conductivity": 2}, "structure": {"cell": {"a": 13.155, "b": 5.941, "c": 5.935, "beta": 116.25}, "sites": [["Cu", "4c", 0.2499, 0, 0.2749], ["Mn", "2a", 0, 0.4722, 0], ["Sn", "2b", 0, 0.0193, 0.5], ["Te", "4c", 0.1394, 0.7454, 0.8947], ["Se", "4c", 0.136, 0.2555, 0.3815]], "relaxed_in": "r²SCAN+rVV10", "starting_structure": "a calculated one from the Open Quantum Materials Database"}, "ground_state": {"method": "r²SCAN+rVV10", "program": "dft", "energy_above_hull_meV_per_atom": 54, "magnetic_order": "antiferromagnetic"}, "notes_on_the_results": {"notes": ["The direction of the lowest principal value lies 1° from the normal to b and c.", "The conductivity would be 21% higher without four-phonon scattering, and 1% lower in the relaxation-time approximation.", "Our own correction for the longest sound waves, which phono3py's mesh samples poorly, gives 14% of the conductivity.", "The grains' walls are taken to scatter every phonon. The conductivity in grains includes 0.09 W/(m K) of tunnelling, which was calculated again with the walls' scattering added to the modes' widths. The values by axis within one grain include tunnelling.", "By the fitted force constants, the lowest optical mode at Γ is 50 cm⁻¹, with 32% of its kinetic energy on Te, 27% on Cu, 18% on Se, 12% on Mn and 11% on Sn; and the lowest mode of the waves that double the cell, at q = (1/2, 1/2, 1/2), is 37 cm⁻¹, with 36% of its kinetic energy on Te, 34% on Cu and 20% on Se. Under 40 cm⁻¹ the fit can be off by tens of cm⁻¹, and can hide a weak instability. A mode can be low because its atoms are heavy, so these shares needn't show which atom is held most loosely.", "A separate calculation of its harmonic spectrum, by frozen waves, found no imaginary mode at its own wavevectors.", "The remaining notes are on the crystal's structure and ground state.", "The ground state's band edges weren't searched for again with spin–orbit coupling, so its gap with that may be too wide.", "Calculated moments can open a gap as narrow as this crystal's in one that is really a metal, as r²SCAN's do in TaSe₂, though a real gap may also be wider."]}, "run_times": {"this_property": ["Drawing of randomly displaced supercells: 1 s on 4 vCPUs (Intel Xeon).", "r²SCAN+rVV10 single point, 90 runs (spin-polarised): from 58 s (48 atoms, 3×3×3 k-mesh) to 4.9 min (80 atoms, 30 k-points) on 16 vCPUs, summing to 3.2 h.", "phono3py and FourPhonon, phonon Boltzmann transport with three-phonon scattering and randomly sampled four-phonon processes, after a fit of force constants to given forces (8 atoms, 1,210 three-phonon q-points): 4.9 min on 16 vCPUs (AMD EPYC).", "Together these used 53 vCPU-hours."]}}